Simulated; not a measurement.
{"formula": "PtAg3", "space_group": "P-6m2", "property": "Bader charges", "method": {"name": "r²SCAN, with Bader's analysis of the density", "program": "our DFT code", "known_error": "In our tests on over 100 crystals, our DFT code's and VASP's mean charges of an element differed by 0.01 e in the median, and by about 0.3 e at most, in perchlorates, where our DFT code's match a calculation with all the electrons."}, "notes": ["Sites are numbered by element in the order of the structure's list, and are given only where an element's atoms differ by 0.05 e or more.", "A Bader charge is not an oxidation state: in a salt it's usually smaller, and in an alloy it also counts how the atoms share the space.", "Our own script averages the atoms' charges, and gives any maximum of the density on a bond between two like atoms of a non-metal or metalloid to those atoms.", "Electrons between the atoms, as in an electride, count as an atom's unless the density has a maximum there.", "The values leave out spin–orbit coupling."], "structure": {"cell": {"a": 2.829, "c": 9.562}, "sites": [["Pt", "1a", 0, 0, 0], ["Ag", "1b", 0, 0, 0.5], ["Ag", "2h", "1/3", "2/3", 0.2479]], "relaxed_in": "r²SCAN", "starting_structure": "a calculated one from the Alexandria database"}, "values": {"mean_charges_e": {"Pt": -0.25, "Ag": 0.08}, "charges_of_unlike_sites_e": {"Ag1": 0.01, "Ag2": 0.12}, "mean_basin_volumes_Å3": {"Pt": 17.8, "Ag": 16.1}}, "ground_state": {"method": "r²SCAN", "program": "our DFT code", "energy_above_hull_meV_per_atom": 14, "magnetic_order": "none"}, "run_times": {"this_property": ["Our DFT code, r²SCAN single point with Bader charges (4 atoms, 3,703 k-points): 23 s on 4 vCPUs (Intel Xeon)."]}}